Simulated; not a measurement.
{"formula": "C5H4CuO4", "space_group": "P4_12_12", "property": "magnetic ground state among collinear orders", "method": {"name": "r²SCAN+rVV10", "program": "dft", "known_error": "On insulators without a U in our tests, it told rightly whether a magnet has a net moment or is an antiferromagnet in 124 of 135, missed measured ordered moments by 0.4 μB on average, and gave an order to 9 of 22 that really have none. Its competing phases and elements may have used one too. Put on one zero, their energies agreed within 0.13 meV per atom in nine of ten, but about one magnetic run in fifty ended in another state."}, "notes": ["The moments are spins alone, and a site's is that within a sphere whose radius is about 0.4 of its atom's shortest bond.", "A label such as O1 counts that element's sites, in the structure's order.", "r²SCAN binds monovalent Cu in oxides too weakly against divalent Cu and the metal, by about 0.1 eV for each Cu atom in our test against measurement. So it makes Cu₂O unstable against CuO and Cu, though the real one is stable.", "Without a U, the gap in r²SCAN+rVV10 of a compound with moments on an open d shell can be several times too narrow."], "caution": "Some of these results are doubtful; see the notes after them.", "values": {"magnetic_order": "antiferromagnetic", "kind_of_order_is_decided_in_this_method": true, "net_moment_μB_per_formula_unit": 0.0, "site_moments_μB": {"Cu": [0.67, -0.67], "O1": [0.05, -0.05], "O2": [0.05, -0.05]}, "list_of_orders": [{"order": "the ground state's order (spins opposed in half of the Cu–Cu pairs at 4.45 Å, none at 6.60 Å and all at 7.33 Å)", "energy_meV_per_magnetic_atom": -1.1}, {"order": "spins opposed in half of the Cu–Cu pairs at 4.45 Å, all at 6.60 Å and all at 7.33 Å", "energy_meV_per_magnetic_atom": -1.1}, {"order": "spins opposed in 1/4 of the Cu–Cu pairs at 4.45 Å, half at 6.60 Å and half at 7.33 Å", "energy_meV_per_magnetic_atom": -0.6}, {"order": "spins opposed in half of the Cu–Cu pairs at 4.45 Å, all at 6.60 Å and half at 7.33 Å", "energy_meV_per_magnetic_atom": 0.0}, {"order": "parallel spins", "energy_meV_per_magnetic_atom": 0}, {"order": "spins opposed in all of the Cu–Cu pairs at 4.45 Å, none at 6.60 Å and none at 7.33 Å", "energy_meV_per_magnetic_atom": 2.2}]}, "structure": {"cell": {"a": 6.601, "c": 11.886}, "sites": [["Cu", "4a", 0.2294, 0.2294, 0], ["H", "8b", 0.039, 0.6273, 0.7532], ["H", "8b", 0.1534, 0.7387, 0.6262], ["C", "4a", 0.8749, 0.8749, 0], ["C", "8b", 0.0365, 0.8713, 0.0866], ["C", "8b", 0.1654, 0.7052, 0.7151], ["O", "8b", 0.0244, 0.8023, 0.4235], ["O", "8b", 0.0148, 0.7529, 0.1688]], "relaxed_in": "r²SCAN+rVV10", "starting_structure": "a measured one from the Crystallography Open Database"}, "ground_state": {"method": "r²SCAN+rVV10", "program": "dft", "energy_above_hull_meV_per_atom": 207}, "notes_on_the_results": {"notes": ["By their coarse meshes of k-points, the list's energies can be several meV off.", "Its volume ends 6% smaller than in the measured structure from which it began.", "Spins are opposed in half of the Cu–Cu pairs at 4.45 Å. The spins form alternating (100) layers, 3.3 Å apart.", "This is the lowest state found from ten collinear starts. The list's distances and energies, per Cu, are from rougher runs with fewer k-points, on the structure relaxed from parallel spins. With the full k-points, and relaxed only where that promised a gain, this state lies 1.1 meV per Cu below parallel spins. Relaxing this order promised next to no gain, so its structure is the one to which the parallel start relaxed. The list leaves out further states, from 0.0 up."]}}